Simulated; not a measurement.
{"formula": "Ba5Ca7", "space_group": "Pmm2", "property": "magnetic ground state among collinear orders", "method": {"name": "r²SCAN", "program": "dft", "known_error": "On metals with no moment on V to Ni or in an f shell in our tests, it told rightly whether a magnet has a net moment or is an antiferromagnet in 4 of 7, gave moments to 7 of 18 that have no magnetic order, and made weak magnets' moments several times too large. Its competing phases and elements may have used any of our builds. Put on one zero, their energies agreed within 0.13 meV per atom in nine of ten, but about one magnetic run in fifty ended in another state."}, "notes": ["The moments are spins alone, and a site's is that within a sphere whose radius is about 0.4 of its atom's shortest bond.", "A label such as Ba2 counts that element's sites, in the structure's order.", "The polarisation is averaged over about 0.1 eV."], "caution": "Some of these results are doubtful; see the notes after them.", "values": {"magnetic_order": "ferrimagnetic", "kind_of_order_is_decided_in_this_method": false, "net_moment_μB_per_formula_unit": 0.13, "magnetisation_T": 0.002, "site_moments_μB": {"Ba2": 0.05, "Ca2": 0.03}, "spin_polarisation_at_fermi_level_percent": 7, "list_of_orders": [{"order": "weak moments", "energy_meV_per_magnetic_atom": 0}, {"order": "no moments", "energy_meV_per_magnetic_atom": 57}]}, "structure": {"cell": {"a": 4.194, "b": 12.614, "c": 11.961}, "sites": [["Ba", "1a", 0, 0, 0], ["Ba", "2g", 0, 0.3378, 0.4751], ["Ba", "2h", 0.5, 0.168, 0.7329], ["Ca", "1a", 0, 0, 0.4618], ["Ca", "1d", 0.5, 0.5, 0.218], ["Ca", "1d", 0.5, 0.5, 0.7563], ["Ca", "2g", 0, 0.3394, 0.9962], ["Ca", "2h", 0.5, 0.1717, 0.2322]], "relaxed_in": "r²SCAN", "starting_structure": "a calculated one from the Alexandria database"}, "ground_state": {"method": "r²SCAN", "program": "dft", "energy_above_hull_meV_per_atom": 22}, "notes_on_the_results": {"notes": ["A rougher run with slight opposed spins ended close enough in energy to parallel spins that those may not be the lowest, so the kind of order isn't decided.", "By their coarse meshes of k-points, the list's energies can be several meV off.", "Spins are parallel out to 4.09 Å, and opposed in all of the Ca2–Ca5 pairs at 4.14 Å and in all of the Ba2–Ca5 pairs at 4.15 Å. DFT often gives a metal weak moments that the real one lacks, so this one's may not be real.", "This is the lowest state found from seven collinear starts. The list's distances and energies, per magnetic atom, are from rougher runs with fewer k-points, on the structure relaxed from parallel spins. With the two compared states relaxed and with the full k-points, the best other state whose large spins aren't parallel, which has no moments, lies 54 meV per magnetic atom higher. One rougher run, whose opposed spins are slight within the atomic spheres, ended 4.3 meV per magnetic atom above parallel spins, and isn't counted among the other states. So parallel spins may lead by less or not at all. The atoms that count as magnetic here are 2/5 of the Ba and 4/7 of the Ca."]}}